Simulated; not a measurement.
{"formula": "C13H8CuN4O6", "space_group": "P-1", "property": "Bader charges", "method": {"name": "r²SCAN+rVV10, with Bader's analysis of the density", "program": "our DFT code", "known_error": "In our tests on over 100 crystals, our DFT code's and VASP's mean charges of an element differed by 0.01 e in the median, and by about 0.3 e at most, in perchlorates, where our DFT code's match a calculation with all the electrons."}, "notes": ["Sites are numbered by element in the order of the structure's list, and are given only where an element's atoms differ by 0.05 e or more.", "A Bader charge is not an oxidation state: in a salt it's usually smaller, and in an alloy it also counts how the atoms share the space.", "Our own script averages the atoms' charges, and gives any maximum of the density on a bond between two like atoms of a non-metal or metalloid to those atoms.", "The remaining notes are on the crystal's structure and ground state.", "r²SCAN binds monovalent Cu in oxides too weakly against divalent Cu and the metal, by about 0.1 eV for each Cu atom in our test against measurement. So it makes Cu₂O unstable against CuO and Cu, though the real one is stable.", "Without a U, the gap in r²SCAN+rVV10 of a compound with moments on an open d shell can be several times too narrow.", "r²SCAN+rVV10 can choose the wrong magnetic order, or give one to a crystal that really has none."], "caution": "The crystal's structure or ground state is in some doubt; see the notes after the results.", "structure": {"cell": {"a": 6.55, "b": 9.272, "c": 11.727, "alpha": 106.52, "beta": 98.76, "gamma": 109.25}, "sites": [["Cu", "2i", 0.2079, 0.1637, 0.3693], ["C", "2i", 0.2283, 0.3955, 0.7284], ["C", "2i", 0.2292, 0.3217, 0.5998], ["C", "2i", 0.2438, 0.274, 0.1572], ["C", "2i", 0.238, 0.5643, 0.7407], ["C", "2i", 0.2444, 0.4362, 0.5386], ["C", "2i", 0.2613, 0.2511, 0.0372], ["C", "2i", 0.2632, 0.0241, 0.1378], ["C", "2i", 0.2695, 0.8668, 0.3851], ["C", "2i", 0.2683, 0.9095, 0.2008], ["C", "2i", 0.2696, 1.0002, 0.0158], ["C", "2i", 0.262, 0.5901, 0.6229], ["C", "2i", 0.2799, 0.7582, 0.1485], ["C", "2i", 0.287, 0.718, 0.3314], ["O", "2i", 0.1596, 0.9559, 0.7001], ["O", "2i", 0.2194, 0.3368, 0.8095], ["O", "2i", 0.2171, 0.1801, 0.5414], ["O", "2i", 0.2311, 0.6646, 0.8326], ["O", "2i", 0.2424, 0.3957, 0.425], ["O", "2i", 0.2941, 0.7194, 0.6032], ["N", "2i", 0.2461, 0.1612, 0.206], ["N", "2i", 0.2596, 0.9602, 0.319], ["N", "2i", 0.2698, 0.1132, 0.9665], ["N", "2i", 0.2889, 0.663, 0.2138], ["H", "2i", 0.2152, 0.0271, 0.7871], ["H", "2i", 0.2239, 0.8727, 0.6883], ["H", "2i", 0.2271, 0.3822, 0.2133], ["H", "2i", 0.2647, 0.343, -0.0033], ["H", "2i", 0.2595, 0.9097, 0.4795], ["H", "2i", 0.2706, 0.8873, 0.9558], ["H", "2i", 0.2802, 0.7124, 0.0522], ["H", "2i", 0.2955, 0.642, 0.3857]], "relaxed_in": "r²SCAN+rVV10", "starting_structure": "a measured one from the Crystallography Open Database"}, "values": {"mean_charges_e": {"Cu": 1.2, "C": 0.69, "O": -1.2, "N": -1.27, "H": 0.27}, "charges_of_unlike_sites_e": {"C1": 1.0, "C2": 0.79, "C3": 0.54, "C4": 0.94, "C5": 0.77, "C6": 0.57, "C7": 0.52, "C8": 0.55, "C9": 0.52, "C10": 0.57, "C11": 0.92, "C12": 0.62, "C13": 0.59, "O1": -1.24, "O2": -1.18, "O3": -1.15, "O4": -1.2, "O5": -1.18, "O6": -1.21, "N1": -1.3, "N2": -1.29, "N3": -1.27, "N4": -1.24, "H1": 0.62, "H2": 0.63, "H3": 0.16, "H4": 0.17, "H5": 0.16, "H6": 0.16, "H7": 0.13, "H8": 0.13}, "mean_basin_volumes_Å3": {"Cu": 10.2, "C": 8.1, "O": 16.7, "N": 13.6, "H": 4.4}}, "ground_state": {"method": "r²SCAN+rVV10", "program": "our DFT code", "energy_above_hull_meV_per_atom": 290, "magnetic_order": "ferromagnetic", "kind_of_order_is_decided_in_this_method": false}, "notes_on_the_results": {"notes": ["The remaining notes are on the crystal's structure and ground state.", "Its volume ends 5% smaller than in the measured structure from which it began. The calculation leaves out thermal and zero-point expansion.", "The magnetic order is undecided, since the lowest states are too close to rank with confidence."]}, "run_times": {"this_property": ["Our DFT code, r²SCAN+rVV10 single point with Bader charges (64 atoms, 72 k-points, spin-polarised): 3.0 min on 16 vCPUs (Intel Xeon)."]}}